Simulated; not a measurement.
{"series": "Capture at the levels of B_Si–S_O in α-quartz SiO₂", "what_changes": "the charge", "about": "These values are gathered from the members' own records, and the series may have further members that aren't given here. A pair of members is compared in the methods that have both. The methods disagree on it if two put it in opposite orders, each by more than any stated margin, and it's otherwise too close to tell if one is within that margin. Signs are counted likewise. A percentage is null where the mean size is within the margin. Agreement between methods doesn't show that they're right.", "quantities": [{"quantity": "the level above the valence band, in eV", "methods_and_checks": ["DFT, in supercells of 120 to 224 sites, with the screened hybrid HSE06, r²SCAN with 1/ε∞ of exact exchange (DD-r²SCAN), the middle-range hybrid HISS and plain r²SCAN. Each has its own band edges and its own curves, along the line between the two charges' minima. A small v is a vacancy. HSE06's levels passed their lab check, missing 55 measured ones, mostly in Si, Ge and GaN, by 0.13 eV on average (10% of the gap), while HISS's and r²SCAN's failed it. HSE06's differences within a host missed by 0.14 eV, nearly their own mean size, its only three in oxides were about 0.4 eV too shallow, and no gate oxide or silicon nitride was checked."], "members": [{"member": "(+3/+2)", "note": "Its own record has further notes. In B_Si–S_O(+3), S has left its site. In B_Si–S_O(+3), B has left its site. In B_Si–S_O(+2), S has left its site. In B_Si–S_O(+2), B has left its site. It's outside the gap in r²SCAN. The search for starts, in HSE06 or r²SCAN, met a state well under its own lowest B_Si–S_O(+3), at this charge or another, in which the host had rearranged further or another defect had formed. That state wasn't taken as a start.", "HSE06": 0.39, "DD-r²SCAN": 1.86, "HISS": 0.99, "r²SCAN": -0.57}, {"member": "(0/-1)", "note": "Its own record has further notes.", "HSE06": 3.52, "DD-r²SCAN": 5.38, "HISS": 4.3, "r²SCAN": 2.67}], "agreement": {"margin": 0.03, "all methods": {"on_each_pair's_order": {"disagree": 0}}, "DD-r²SCAN against HSE06": {"on_each_member's_sign": {"disagree": 0}, "on_each_pair's_order": {"disagree": 0}, "mean_difference": 1.67, "mean_absolute_difference_as_percent_of_the_mean_size": 85.2, "mean_absolute_difference_in_changes_between_members_as_percent_of_their_mean_size": 12.5}, "HISS against HSE06": {"on_each_member's_sign": {"disagree": 0}, "on_each_pair's_order": {"disagree": 0}, "mean_difference": 0.69, "mean_absolute_difference_as_percent_of_the_mean_size": 35.3, "mean_absolute_difference_in_changes_between_members_as_percent_of_their_mean_size": 5.8}, "r²SCAN against HSE06": {"on_each_pair's_order": {"disagree": 0}, "mean_difference": -0.905, "mean_absolute_difference_as_percent_of_the_mean_size": 46.3, "mean_absolute_difference_in_changes_between_members_as_percent_of_their_mean_size": 3.5}}}, {"quantity": "the mean of the two charges' relaxation energies, in eV", "methods_and_checks": ["DFT, in supercells of 120 to 224 sites, with the screened hybrid HSE06, r²SCAN with 1/ε∞ of exact exchange (DD-r²SCAN), the middle-range hybrid HISS and plain r²SCAN. Each has its own band edges and its own curves, along the line between the two charges' minima. A small v is a vacancy. These missed their lab check: 20 in HSE06, mostly in GaN, were too large by 0.17 eV on average (53% of their mean), as an offset and not a factor, though changes within a host were good to 28%."], "members": [{"member": "(+3/+2)", "note": "Its own record has further notes. In B_Si–S_O(+3), S has left its site. In B_Si–S_O(+3), B has left its site. In B_Si–S_O(+2), S has left its site. In B_Si–S_O(+2), B has left its site. r²SCAN's rests on an extended curve.", "HSE06": 2.91, "DD-r²SCAN": 3.38, "HISS": 3.29, "r²SCAN": 2.5}, {"member": "(0/-1)", "note": "Its own record has further notes.", "HSE06": 1.25, "DD-r²SCAN": 1.35, "HISS": 1.35, "r²SCAN": 1.18}], "agreement": {"margin": 0.03, "all methods": {"on_each_member's_sign": {"disagree": 0}, "on_each_pair's_order": {"disagree": 0}}, "DD-r²SCAN against HSE06": {"on_each_member's_sign": {"disagree": 0}, "on_each_pair's_order": {"disagree": 0}, "mean_difference": 0.285, "mean_absolute_difference_as_percent_of_the_mean_size": 13.7, "mean_absolute_difference_in_changes_between_members_as_percent_of_their_mean_size": 22.3}, "HISS against HSE06": {"on_each_member's_sign": {"disagree": 0}, "on_each_pair's_order": {"disagree": 0}, "mean_difference": 0.24, "mean_absolute_difference_as_percent_of_the_mean_size": 11.5, "mean_absolute_difference_in_changes_between_members_as_percent_of_their_mean_size": 16.9}, "r²SCAN against HSE06": {"on_each_member's_sign": {"disagree": 0}, "on_each_pair's_order": {"disagree": 0}, "mean_difference": -0.24, "mean_absolute_difference_as_percent_of_the_mean_size": 11.5, "mean_absolute_difference_in_changes_between_members_as_percent_of_their_mean_size": 20.5}}}, {"quantity": "the classical barrier to capturing an electron, in eV, where the level is in the gap and the curves give one under 2.5", "methods_and_checks": ["DFT, in supercells of 120 to 224 sites, with the screened hybrid HSE06, r²SCAN with 1/ε∞ of exact exchange (DD-r²SCAN), the middle-range hybrid HISS and plain r²SCAN. Each has its own band edges and its own curves, along the line between the two charges' minima. A small v is a vacancy. These missed their lab check: half of 16 in HSE06 were 0.12 to 2.3 eV where the measured activation energy is under 0.09, so a high one doesn't show that the real capture is slow."], "members": [{"member": "(+3/+2)", "note": "Its own record has further notes. In B_Si–S_O(+3), S has left its site. In B_Si–S_O(+3), B has left its site. In B_Si–S_O(+2), S has left its site. In B_Si–S_O(+2), B has left its site. HSE06's and HISS's rest on an extended curve."}, {"member": "(0/-1)", "note": "Its own record has further notes. HSE06's is over 2.5."}]}, {"quantity": "the classical barrier to capturing a hole, in eV, where the level is in the gap and the curves give one under 2.5", "methods_and_checks": ["DFT, in supercells of 120 to 224 sites, with the screened hybrid HSE06, r²SCAN with 1/ε∞ of exact exchange (DD-r²SCAN), the middle-range hybrid HISS and plain r²SCAN. Each has its own band edges and its own curves, along the line between the two charges' minima. A small v is a vacancy. These missed their lab check: half of 16 in HSE06 were 0.12 to 2.3 eV where the measured activation energy is under 0.09, so a high one doesn't show that the real capture is slow."], "members": [{"member": "(+3/+2)", "note": "Its own record has further notes. In B_Si–S_O(+3), S has left its site. In B_Si–S_O(+3), B has left its site. In B_Si–S_O(+2), S has left its site. In B_Si–S_O(+2), B has left its site."}, {"member": "(0/-1)", "note": "Its own record has further notes."}]}]}